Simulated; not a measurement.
{"step": "AlI2* → AlI* + I*", "face": "θ-CuAl₂(101)", "about": "Part of a network of reactions for the thermal atomic layer deposition of CuAl2 on itself. The slab was cut from the crystal at rev-vdW-DF2's lattice (a = 6.044, c = 4.870 Å), and is 6.3 Å thick, with its lowest 42% of atoms held and Al and Cu outermost. In rev-vdW-DF2 its surface energy is 20% above that of the lowest face that was tried, (001), at chemical potentials midway between those of the film's equilibria with its two neighbouring solids. In rev-vdW-DF2's tests of this slab with Cl, CO and an adatom, a finer k-mesh than the energies' moved an energy of adsorption by up to 0.03 eV (2.5%), a wider cell (where the site was the same) by 0.01 eV (1.1%), and more held layers by 0.11 eV (10.4%), where the percentages are of those energies' mean size. By rev-vdW-DF2's static energies this ending would take up more Al even at the film's Al-poor limit, so a lone fragment here binds to a face that would probably be partly covered. The film is taken to be this form of the crystal, though it may grow in another, or be amorphous.", "method": "Plane-wave PAW DFT in our DFT code. rev-vdW-DF2 made the structures and vibrations, from starts that learned potentials proposed, and r²SCAN+rVV10, optB88-vdW and RPBE are single points on those structures. optB88-vdW is close kin to rev-vdW-DF2, so their agreement shows little, and RPBE has no dispersion, so it binds large fragments too weakly. A star marks what is adsorbed. Each fragment is alone in its cell on a clean face, where a film that grows is crowded and rough. Energies are electronic, with no zero-point energy unless they say so. The slab is Al48Cu24, with its lowest 30 atoms held, in a cell of 1.41 nm² by 22.5 Å, with a dipole correction. Its k-mesh is 2×2 shifted for structures and 3×3 shifted for energies, which are extrapolated from a Gaussian smearing of 0.2 eV. Each energy had a search for lower electronic states. rev-vdW-DF2's also tested for a magnet, and the other methods have spin only where it found one. Wavenumbers are with the slab held still, so by the reduced mass the stretch of a bond to one of its atoms is too low, by up to about half where that atom is much the lighter. Reactants and products are each at their lowest found, and apart, from runs that aren't among those timed here. Atoms count as bonded within 1.22 times the sum of their covalent radii plus 0.1 Å, and hollows of different stacking aren't told apart.", "search": "The learned potential PET-MAD began 18 scans and 40 guesses with the bonds half made, and refined the lowest, which it also tried at 24 other places. Another learned potential climbed from 32 copies of the lowest tops. DFT tried 3 of the lowest paths, and a lower one may exist. Moves between sites and conformers are taken to be faster than the step. One calculator jumped between all these structures, which is the likely cause of any warning on its trajectory's energy.", "known_errors": ["Against 15 barriers of small molecules on Ru, Rh, Ir and NiAl, derived from measurements (three are those of functionals that match molecular beams, one of them RPBE), the mean absolute error was 0.41 eV (46% of the mean size) in rev-vdW-DF2, 0.50 (55%) in r²SCAN+rVV10, 0.35 (39%) in optB88-vdW and 0.16 (18%) in RPBE. On average rev-vdW-DF2 put the 7 from the gas 0.56 eV (77%) too low, the 5 splittings on the surface 0.29 eV (31%) too low and the 3 recombinations 0.28 eV (22%) too high. In rev-vdW-DF2, 29 differences between them of over 0.2 eV (0.87 on average) were 58% off, and 86% had the right sign. So rev-vdW-DF2 missed our pass mark (0.2 eV and 25%, with differences under 50% off and 85% right in sign). RPBE met it. Trends between faces are barely tested. No measured case had a halogen, a precursor or a large ligand, or was on Mo or a silicide.", "In all 26 whole reactions that were checked against tabulated enthalpies (of metal halides, carbonyls and RuO₄), all four methods put the way from the gaseous precursor to the film too far uphill, by a mean 1.6 to 1.9 eV a molecule (47% to 57% of the mean size). Their spread doesn't show this error, and how it's shared among the steps is unknown.", "A random 162 steps were searched again on PET-MAD alone, about three times as hard and from another seed. In rev-vdW-DF2 its top was over 0.1 eV lower (about 14% of a typical barrier) in 24, and that much higher in 11. Only 10 of the lower ones were converged saddles that lead to the products, and those were at most 0.5 eV lower.", "As a test of the program alone, VASP made r²SCAN+rVV10 single points on the same structures for 1099 steps of smaller fragments without spin. Its barriers differed from our DFT code's by a mean 0.004 eV (0.6% of their mean size), and by at most 0.03."], "outcome": "The top is a saddle that was converged on DFT's forces, with a negative curvature along its mode. DFT relaxations from its two sides gave the structures before and after it. Those could stop at 0.05 eV/Å, so either may be a shelf and no true minimum.", "top_above_the_reactants_eV": {"rev-vdW-DF2": 0.24, "r²SCAN+rVV10": 0.19, "optB88-vdW": 0.27, "RPBE": 0.3, "range": "0.11 eV, 44% of their mean size (0.08 eV without RPBE)"}, "reaction_energy_eV": {"rev-vdW-DF2": -0.23, "r²SCAN+rVV10": -0.34, "optB88-vdW": -0.15, "RPBE": -0.32, "range": "0.19 eV, 73% of their mean size (0.19 eV without RPBE)", "signs": "agree"}, "rates": {"about": "By transition-state theory, at kT/h over the highest in free energy of the top and the two sides, with no tunnelling, diffusion or count of equivalent paths. Where two fragments meet, a constant is per site, and is to be multiplied by both coverages. The adsorbate's atoms vibrate harmonically on a rigid slab, with imaginary modes and those under 50 cm⁻¹ raised to that, which understates the entropy of what is loosely bound.", "°C": [200, 300, 400], "forward": {"rev-vdW-DF2_zero_point_change_to_the_top_eV": -0.01, "rev-vdW-DF2_prefactor_over_the_top_at_300_°C_per_s": "2.6e+12", "log10_rate_constant_per_s": {"rev-vdW-DF2": [9.9, 10.4, 10.7], "r²SCAN+rVV10": [10.5, 10.9, 11.1], "optB88-vdW": [9.6, 10.1, 10.5], "RPBE": [9.4, 9.9, 10.3], "range": [1.1, 1.0, 0.8], "range_without_RPBE": [0.9, 0.8, 0.6]}}, "backward": {"rev-vdW-DF2_zero_point_change_to_the_top_eV": -0.01, "rev-vdW-DF2_prefactor_over_the_top_at_300_°C_per_s": "3.0e+12", "log10_rate_constant_per_s": {"rev-vdW-DF2": [7.4, 8.3, 8.9], "r²SCAN+rVV10": [6.9, 7.8, 8.5], "optB88-vdW": [8.0, 8.8, 9.4], "RPBE": [6.0, 7.1, 7.9], "range": [2.0, 1.7, 1.5], "range_without_RPBE": [1.1, 1.0, 0.9]}}}, "in_rev-vdW-DF2": {"apart": {"AlI2*": "Al to 1 Al and 1 Cu; I to 1 Al", "AlI*": "Al to 5 Al and 1 Cu", "I*": "I to 1 Al and 1 Cu"}, "along_the_path": {"before": {"eV_against_the_top_on_the_structures_mesh": -0.06, "parting_Al1–I3_Å": 2.81, "bonded": "Al to 2 Al and 1 Cu; I to 1 Al and 1 Cu"}, "top": {"eV_against_the_top_on_the_structures_mesh": 0.0, "parting_Al1–I3_Å": 3.6, "bonded": "Al to 2 Al and 1 Cu; I to 1 Al and 1 Cu"}, "after": {"eV_against_the_top_on_the_structures_mesh": -0.52, "parting_Al1–I3_Å": 5.35, "bonded": "Al to 5 Al and 1 Cu; I to 1 Al and 1 Cu"}}, "at_the_top": {"bonds_to_the_slab_Å": {"Al1–Cu(s)": [2.4], "Al1–Al(s)": [2.72, 2.77], "I3–Al(s)": [2.69], "I3–Cu(s)": [2.73]}, "own_bonds_Å": {"Al1–I2": 2.5}, "bader_charge_e": -0.31, "bader_charges_e": {"Al1": 0.94, "I2": -0.69, "I3": -0.56}, "work_function_eV": {"clean": 4.6, "with_it": 4.78}, "d_band_centre_of_the_bonded_atoms_when_clean_eV": -3.3, "largest_move_of_a_slab_atom_Å": 0.18, "wavenumbers_cm-1": "19i 16 28 48 58 103 113 132 390", "structure_Å": "Al1 0.00 0.00 1.54; I2 -0.29 0.24 4.01; I3 3.53 0.36 2.11; Al(s) 0.59 1.31 -0.77; Cu(s) -1.47 -0.37 -0.32; Al(s) 0.16 -2.29 -0.01; Cu(s) 4.63 -0.42 -0.26; Al(s) 3.26 1.89 -0.08"}}, "run_times": ["a search for a fragment's poses with the learned potential PET-MAD (75 atoms): 286 s on 16 vCPUs (AMD EPYC).", "a search for a step's saddles with the learned potential PET-MAD (75 atoms): 767 s on 16 vCPUs (AMD EPYC).", "rev-vdW-DF2 search for a saddle and its ends in our DFT code, with the learned potential PET-MAD choosing the steps, 2 runs (75 atoms): 221 to 489 s each on 16 vCPUs (AMD EPYC).", "rev-vdW-DF2 relaxation of a slab in our DFT code (72 atoms): 53 s on 16 vCPUs (Intel Xeon).", "rev-vdW-DF2 single point on a slab in our DFT code, with a search for lower electronic states, 3 runs (72 to 75 atoms): 18 to 276 s each on 16 vCPUs (AMD EPYC, Intel Xeon).", "r²SCAN+rVV10 single point on a slab in our DFT code, with a search for lower electronic states, 2 runs (72 to 75 atoms): 152 to 214 s each on 16 vCPUs (Intel Xeon).", "optB88-vdW single point on a slab in our DFT code, with a search for lower electronic states, 2 runs (72 to 75 atoms): 28 to 52 s each on 16 vCPUs (AMD EPYC, Intel Xeon).", "RPBE single point on a slab in our DFT code, with a search for lower electronic states, 2 runs (72 to 75 atoms): 21 to 53 s each on 16 vCPUs (AMD EPYC, Intel Xeon).", "searches for saddles and their ends with a learned potential, and not DFT (75 atoms): 21 s on one shared H100.", "rev-vdW-DF2 force constants of an adsorbate by finite differences in our DFT code (75 atoms): 156 s on 16 vCPUs (AMD EPYC)."]}